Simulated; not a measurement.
{"material": "amorphous Si₇₂Ca₁₇Mg₁₁ oxynitride with 59% N", "nominal_atomic_percent": {"Ca": 7.3, "Mg": 4.72, "N": 33.66, "O": 23.39, "Si": 30.93}, "how_its_cells_were_made": "The learned potential PET-MAD-S 1.6 cooled 6 melts of about 101 atoms (starting temperature 3800 to 4200 K) at 83 to 91 K/ps, with its pressure corrected to DFT's, to 45% of their starting temperature, and then to 300 K in a few ps. VASP, in r²SCAN+rVV10 without spin, then relaxed each glass's atoms and volume at 0 K. Springs kept the hot anions from pairing. So fast a quench leaves more disorder than a real glass has, and the composition may really crystallise or unmix.", "cell": "Number 1 of 6. One cell's values scatter about the glass's.", "atoms_in_the_cell": {"Ca": 7, "Mg": 5, "N": 34, "O": 23, "Si": 31}, "structure": {"method": "A learned potential's quench, last relaxed in r²SCAN+rVV10 by our DFT code.", "cubic_cell_side_angstrom": 10.771, "positions_angstrom": {"Ca": [[10.15, 8.05, 1.25], [6.35, 5.07, 8.79], [8.74, 0.44, 2.07], [3.52, 3.32, 0.19], [5.98, 2.61, 2.94], [5.39, 0.82, 7.74], [10.52, 2.08, 5.33]], "Mg": [[6.77, 6.4, 1.51], [3.4, 7.54, 7.3], [2.45, 3.6, 3.33], [8.87, 4.46, 3.21], [2.21, 8.05, 3.42]], "N": [[0.39, 9.43, 6.32], [2.75, 10.66, 10.34], [2.23, 5.96, 7.06], [4.71, 0.48, 1.55], [1.28, 3.67, 7.62], [1.21, 6.63, 0.58], [2.43, 9.99, 2.89], [0.8, 5.43, 5.11], [4.88, 9.6, 9.75], [1.48, 3.86, 1.47], [5.05, 9.19, 3.56], [7.05, 2.39, 7.13], [5.09, 1.68, 9.91], [7.41, 3.54, 10.06], [1.97, 1.79, 4.12], [6.43, 7.42, 5.05], [2.42, 5.92, 3.02], [10.6, 0.07, 3.82], [7.77, 0.86, 9.27], [8.96, 6.35, 4.83], [8.96, 0.5, 6.64], [3.09, 7.58, 9.45], [6.39, 9.89, 6.13], [4.41, 4.25, 7.65], [0.81, 1.98, 10.13], [0.83, 0.77, 7.6], [8.75, 9.1, 4.88], [7.29, 4.47, 1.99], [3.5, 7.32, 5.06], [9.54, 2.81, 1.41], [0.27, 8.01, 3.81], [10.36, 5.67, 2.6], [3.36, 4.33, 5.0], [7.21, 0.55, 4.13]], "O": [[4.54, 0.74, 4.12], [3.87, 5.84, 0.68], [4.22, 3.93, 2.32], [7.99, 7.48, 7.13], [7.6, 4.96, 6.77], [5.92, 3.69, 5.19], [9.73, 2.54, 8.06], [8.39, 9.67, 0.44], [0.24, 9.98, 0.42], [5.1, 6.54, 2.87], [8.61, 3.34, 4.91], [7.29, 9.05, 8.91], [2.88, 10.63, 5.77], [9.71, 9.81, 8.79], [2.62, 4.92, 9.58], [4.06, 2.06, 6.19], [10.04, 5.74, 7.33], [2.79, 9.48, 7.88], [7.89, 7.62, 2.61], [7.16, 1.83, 1.07], [6.26, 7.01, 10.31], [1.13, 1.26, 1.62], [5.47, 7.77, 7.77]], "Si": [[7.37, 3.52, 5.95], [2.8, 4.63, 7.98], [5.85, 10.4, 4.49], [7.98, 7.66, 4.2], [10.23, 10.4, 7.39], [4.04, 10.34, 2.72], [6.75, 1.98, 10.21], [4.47, 3.72, 6.05], [1.07, 5.5, 1.83], [7.96, 10.51, 5.45], [2.59, 6.38, 10.46], [0.36, 2.75, 0.93], [8.7, 6.14, 6.5], [0.72, 5.2, 6.81], [8.33, 10.04, 9.68], [8.0, 3.42, 0.89], [3.2, 9.22, 9.51], [0.55, 2.31, 8.44], [4.47, 0.29, 10.69], [1.21, 0.39, 0.1], [10.55, 6.4, 4.09], [4.96, 7.57, 4.19], [3.24, 1.25, 5.05], [10.46, 9.34, 4.66], [5.94, 8.3, 9.4], [1.78, 10.28, 6.89], [8.34, 1.67, 7.86], [6.6, 8.18, 6.59], [2.58, 5.8, 5.05], [1.33, 0.48, 3.15], [3.92, 5.53, 2.28]]}}, "density": {"method": "The volume that VASP's r²SCAN+rVV10 gave after the learned potential's quench.", "known_error": "It was 4% from the measured density (root mean square) in 45 oxide glasses and dense films.", "g_per_cm3": 2.81}, "thermal_conductivity": {"method": "Calculated by the harmonic theory of Allen and Feldman, in r²SCAN+rVV10 without spin, by our plane-wave PAW DFT code. That relaxed the cell's atoms again at its volume, to 0.003 eV/Å, and found its force constants by perturbation theory, at 500 eV and Γ. They were interpolated to 4×4×4 wavevectors, with the long-ranged forces of the Born charges. A mode's diffusivity sums its couplings to the others by the heat flux, and we gave that sum's delta function a Gaussian's standard deviation of 1.5 meV, which is four spacings of the lower half of the modes. The modes have Bose–Einstein statistics, and the structure is frozen at every temperature. Anharmonicity, the long free paths of sound waves, any electrons' heat and a film's interfaces are left out.", "known_error": "It usually reads low, and it failed its check on films. For about 55 bulk oxide glasses at room temperature, it gave a median 0.8 of the measured value, and 0.65 to 1.1 for eight in ten. About a quarter of those were measured as diffusivities, which we multiplied by our own heat capacities. For 19 oxide and nitride films the median was 0.8 too, but that range was 0.5 to 1.6, and it predicted the changes between one laboratory's films no better than assuming none. In–Zn and In–Ga–Zn oxides read 0.45 to 0.75, and no oxide of Hf or Zr could be checked. Other temperatures are nearly unchecked, and the cold values can be much lower still, as Si₃N₄'s was at 100 K.", "at_300_k_w_per_m_k": 1.08, "along_x_y_and_z_at_300_k_w_per_m_k": [1.17, 1.0, 1.06], "by_temperature_w_per_m_k": {"100 K": 0.472, "150 K": 0.705, "200 K": 0.871, "250 K": 0.99, "300 K": 1.08, "400 K": 1.2, "500 K": 1.27, "600 K": 1.31}}, "dielectric_response": {"method": "Perturbation theory in r²SCAN+rVV10 by our DFT code, on a shifted 2×2×2 mesh, with the ions' part from the harmonic modes at Γ. One soft mode can dominate that part in a cell.", "known_error": "These weren't themselves checked against measurements. In 356 oxide cells both constants were a median 2% above those of a method in VASP, whose static constant erred by about 25% against measured oxides. That one was 1.6 to 1.8 times too high for five of nine films with much La or Zr, and only 0.4 to 0.6 of the four highest measured constants, those of Nb₂O₅, SrTa₂O₆, LaLuO₃ and a bismuth borate.", "electronic_dielectric_constant": 3.35, "static_dielectric_constant": 8.66, "mean_born_charges_e": {"Ca": 2.42, "Mg": 2.01, "N": -2.28, "O": -1.95, "Si": 3.08}}, "run_times": ["r²SCAN+rVV10 relaxation, perturbation theory with a field and Allen–Feldman sums in our DFT code (100 atoms): 410 s on 16 vCPUs (AMD EPYC)."]}